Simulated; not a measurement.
{"formula": "Cs3RbV2O7", "space_group": "C2/m", "property": "effective masses", "method": {"name": "r²SCAN without spin–orbit coupling or phonons, as the bare bands' conductivity masses, averaged over each edge's carriers at 300 K", "program": "The DFT code and BoltzTraP2 26.3.1"}, "notes": ["A carrier's mass is the harmonic mean over directions.", "The distance to the next band is the least at one k-point, among the states within 0.1 eV of the edge.", "Coordinates of k are in the reciprocal axes of the conventional cell.", "The remaining notes are on the crystal's structure and ground state.", "In a chromate or an alkali metal's vanadate, the gap in r²SCAN can be too wide, as four were by 15 to 23% in our tests."], "caution": "Some of these results are doubtful; see the notes after them.", "values": {"electron_mass_mₑ": 9.5, "electron_masses_by_direction_mₑ": {"along b": 8.8, "at 4° from [101]": 9.0, "at 22° from c": 11}, "electron_density_of_states_mass_mₑ": 9.7, "effective_density_of_conduction_states_at_300_K_per_cm3": 7.6e+20, "conduction_bottom_at": "zone-boundary point k = (1, 0, 0)", "distance_to_the_next_conduction_band_eV": 0.0, "hole_mass_mₑ": 13, "hole_masses_by_direction_mₑ": {"at 10° from a": 7.1, "along b": 16, "at 10° from the normal to the ab plane": 41}, "hole_density_of_states_mass_mₑ": 14, "effective_density_of_valence_states_at_300_K_per_cm3": 1.3e+21, "valence_top_at": "Γ", "distance_to_the_next_valence_band_eV": 0.0}, "structure": {"cell": {"a": 11.026, "b": 6.6, "c": 7.742, "beta": 103.63}, "sites": [["Cs", "2a", 0, 0, 0], ["Cs", "4i", 0.3249, 0, 0.2979], ["Rb", "2c", 0, 0, 0.5], ["V", "4i", 0.3734, 0, 0.7993], ["O", "2b", 0, 0.5, 0], ["O", "4i", 0.2319, 0, 0.8456], ["O", "8j", 0.1091, 0.2916, 0.3185]], "relaxed_in": "r²SCAN", "starting_structure": "a calculated one from the Open Quantum Materials Database"}, "ground_state": {"method": "r²SCAN", "program": "dft", "energy_above_hull_meV_per_atom": 0, "magnetic_order": "none"}, "notes_on_the_results": {"notes": ["The conduction band comes within 0.02 eV of its bottom at Γ too.", "HSE06 puts a band edge in another valley, so the masses may differ from these."], "on_the_method": {"known_error": "We have no test on bands as narrow as its electrons' and holes', whose masses depend strongly on the functional, and whose real carriers often hop as small polarons."}}, "run_times": {"this_property": ["r²SCAN single point with band energies, 4 runs (13 atoms, 36 k-points): from 5 s (bands at 57 k-points) to 19 s (bands at 320 k-points) on 16 vCPUs, summing to 48 s.", "r²SCAN single point with band energies (13 atoms, 36 k-points, bands at 45 k-points): 8 s on 4 vCPUs (AMD EPYC).", "BoltzTraP2, band interpolation and Boltzmann transport (13 atoms, 6 bands, 365 irreducible k-points): 6 s on 4 vCPUs (AMD EPYC).", "Together these used 14 vCPU-minutes."]}}